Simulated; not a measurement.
{"formula": "CsGeTaS5", "space_group": "P-1", "property": "band gap", "method": {"name": "HSE06, without phonons or spin–orbit coupling, but for the values that name the coupling", "program": "dft", "known_error": "In our tests on 150 semiconductors to which it gave 1 to 4 eV, HSE06 missed the measured gap by 0.3 eV on average, and was up to about 1 eV too narrow in ionic ones."}, "notes": ["The change that spin–orbit coupling makes to the gap is from HSE06 made self-consistent with it.", "Coordinates of k are in the reciprocal axes of the conventional cell."], "structure": {"cell": {"a": 7.036, "b": 7.181, "c": 9.189, "alpha": 69.43, "beta": 77.63, "gamma": 74.09}, "sites": [["Cs", "2i", 0.0921, 0.3666, 0.3175], ["Ge", "2i", 0.4786, 0.7036, 0.3749], ["Ta", "2i", 0.2606, 0.9712, 0.9949], ["S", "2i", 0.0671, 0.7736, 0.9663], ["S", "2i", 0.1918, 0.8695, 0.2897], ["S", "2i", 0.2832, 0.1265, 0.7054], ["S", "2i", 0.4261, 0.6162, 0.6396], ["S", "2i", 0.4268, 0.2467, 0.9945]], "relaxed_in": "r²SCAN+rVV10", "starting_structure": "a calculated one from the Materials Project"}, "values": {"band_gap_eV": 1.71, "gap_type": "direct", "valence_top_at": "Γ", "conduction_bottom_at": "Γ", "least_direct_gap_eV": 1.71, "band_gap_with_spin_orbit_eV": 1.7, "least_direct_gap_with_spin_orbit_eV": 1.7}, "measured": ["Measured on CsTaGeS5 (triclinic): band gap 1.99 eV."], "ground_state": {"method": "r²SCAN+rVV10", "program": "dft", "energy_above_hull_meV_per_atom": 0, "band_gap_eV": 1.22, "band_gap_with_spin_orbit_eV": 1.22, "magnetic_order": "none"}, "notes_on_the_results": {"notes": ["The valence bands are as high at a point near k = (0.17, 0, 0.04), to within 0.01 eV."]}, "run_times": {"this_property": ["HSE06 single point with band energies (16 atoms, 48 k-points, bands at 5 k-points): 26 s on 32 vCPUs (AMD EPYC).", "HSE06 single point with band energies (16 atoms, 12 k-points, bands at 1 k-point): 22 s on 16 vCPUs (Intel Xeon).", "HSE06+SOC single point with band energies (16 atoms, 12 k-points, bands at 1 k-point): 2.2 min on 32 vCPUs (Intel Xeon).", "Together these used 90 vCPU-minutes."]}}